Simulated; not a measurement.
{"formula": "MnHfTaO6", "space_group": "P4_2nm", "property": "altermagnetism and spin splitting", "method": {"name": "r²SCAN+U (U = 1.7 eV on Mn)", "program": "dft", "known_error": "Its classing of a given order agreed with a second analysis for all 137 antiferromagnets in our tests, so it is as sure as the calculated order and structure."}, "notes": ["These values belong to the calculated collinear order, which may well not be the real one, and another order would have others.", "In the calculated order, spins are opposed in half of the Mn–Mn pairs at 4.78 Å and in half at 5.70 Å. The real crystal's pattern can be another.", "The values leave out spin–orbit coupling.", "The remaining notes are on the crystal's structure and ground state.", "In our tests on oxides, the gap in r²SCAN with a U missed measured ones by 0.5 eV on average, and was about as often too wide as too narrow.", "r²SCAN+U can choose the wrong magnetic order, or give one to a crystal that really has none."], "structure": {"cell": {"a": 4.782, "c": 9.186}, "sites": [["Mn", "2a", 0, 0, 0], ["Hf", "2a", 0, 0, 0.3327], ["Ta", "2a", 0, 0, 0.6655], ["O", "4c", 0.1899, 0.1899, 0.5096], ["O", "4c", 0.1883, 0.1883, 0.8368], ["O", "4c", 0.1994, 0.1994, 0.1625]], "relaxed_in": "r²SCAN+U (U = 1.7 eV on Mn)", "starting_structure": "a calculated one from the Alexandria database"}, "values": {"is_altermagnet": false, "largest_spin_moment_within_a_sphere_μB": 3.41, "best_other_order_less_best_altermagnet_meV_per_magnetic_atom": -10}, "ground_state": {"method": "r²SCAN+U", "program": "dft", "energy_above_hull_meV_per_atom": 39, "magnetic_order": "antiferromagnetic"}, "notes_on_the_results": {"notes": ["It isn't an altermagnet, since a translation takes one spin's atoms to the other's, which makes the two spins' bands the same at every k-point. Of the orders that were searched, the best altermagnet lies 10 meV per Mn higher. That compares the best order of each sort on the structure and k-points of the search's rougher runs, and so leaves out what each gains by relaxing."]}}